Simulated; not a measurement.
{"formula": "FeSe", "space_group": "P4/nmm", "property": "surface energy and band edges", "of": {"face": "(0 0 1)", "termination": "Se, with 2 Fe at 1.43 Å beneath it as cut"}, "method": {"name": "r²SCAN+rVV10 on a slab, with HSE06 for the band edges that are marked so", "program": "The DFT code, and the DFT code, with its own PAW data, for the crystal's HSE06 gap without symmetry, and for the change in its valence band's top from a run with symmetry", "known_error": "Magnets with a gap are untested, and on ten faces of other crystals ionisation energies were on average 0.8 eV too low in r²SCAN and 0.4 eV off in HSE06, and up to 1.7 and 1.1 too low."}, "notes": ["The slab was started in the crystal's magnetic order, and no other was tried at the face.", "Layers, chains or molecules can stay where the learned potential left them, with forces under the limit, so the outer atoms' moves are unsure.", "The moments are sizes, for each element's outermost atoms, however deep those lie. Each is within a sphere whose radius is about 0.4 of its atom's shortest bond, so a change in that bond at the face changes the value by that alone.", "The cut breaks no bond between nearest neighbours.", "The slab's atoms weren't shaken in DFT, so any distortion that orders the orbitals at the face may have been missed. In our tests with a U on six faces whose ions have a choice of orbitals, shaking lowered two surface energies, by 12 and 23%.", "The slab is bare and stoichiometric. A learned potential (PET-OMat) chose its cut and starting positions, from which r²SCAN+rVV10 relaxed it, with its middle held. A reconstruction may have been missed.", "The remaining notes are on the crystal's structure and ground state.", "In square sheets of Fe in tetrahedra, r²SCAN gives moments that are too large, and often a gap. Real crystals with such sheets are mostly metals, with smaller moments or, as in FeSe and LiFeAs, no magnetic order.", "r²SCAN+rVV10 can choose the wrong magnetic order, or give one to a crystal that really has none."], "caution": "Some of these results are doubtful; see the notes after them.", "values": {"surface_energy_J_per_m2": 0.18, "cleavage_energy_meV_per_A2": 21.9, "ionisation_energy_eV": 4.94, "electron_affinity_eV": 4.33, "ionisation_energy_hse06_eV": 5.69, "electron_affinity_hse06_eV": 3.64, "gap_at_face_eV": 0.62, "tensile_surface_stress_averaged_over_directions_N_per_m": 0.1, "outer_atoms_move_out_from_slab_middle_A": {"Se": 0.01}, "moment_within_spheres_of_topmost_atoms_μB": {"Fe": 3.05}, "their_moment_within_spheres_in_the_crystal_μB": {"Fe": 3.05}}, "structure": {"origin_choice": 2, "cell": {"a": 3.91, "c": 5.496}, "sites": [["Fe", "2a", 0.75, 0.25, 0], ["Se", "2c", 0.25, 0.25, 0.2609]], "relaxed_in": "r²SCAN+rVV10", "starting_structure": "a measured one from the Crystallography Open Database", "slab": {"atoms": 32, "thickness_A": 22.0, "surface_cell": {"a": 5.39, "b": 5.67, "gamma": 90.0}}}, "measured": ["The measured work function is 5.05 eV, on the (001) face, by laser photoemission, on a cleaved crystal (Jung et al., arXiv:2101.11804, 2021).", "A measured value depends on the face, and on how clean and flat the surface was."], "ground_state": {"method": "r²SCAN+rVV10", "program": "dft", "energy_above_hull_meV_per_atom": 0, "magnetic_order": "antiferromagnetic"}, "notes_on_the_results": {"notes": ["The band edges in HSE06 rest on its gap for the crystal, of 2.04 eV. For the crystal, HSE06 was run without symmetry, from five starts, in each of which it was first converged with the atoms moved at random by about 0.03 Å in each coordinate. Two of them reached the state that is given. That state lies 12 meV per atom below the one that HSE06 reaches from the usual start, with symmetry, on the same structure. Further starts, or a larger cell, might reach a lower state. The structure wasn't relaxed in HSE06's state, and any distortion would change the gap. If that state has less symmetry than the structure, an edge may lie at only some of the k-points that the structure makes equivalent.", "In HSE06 the crystal and the slab may have their open shells in different states, so its band edges are less sure.", "The remaining notes are on the crystal's structure and ground state.", "Its volume ends 7% larger than in the measured structure from which it began, which is beyond the usual error.", "Only estimates put some other structures of this formula higher, so one may still be lower. They rest partly on a stored DFT result in the DFT code's r²SCAN, shifted by a fit to the scale of the DFT code's r²SCAN+rVV10, and partly on structures that a learned potential relaxed, and DFT didn't.", "In its magnetic order, a distortion strains the crystal by up to 2.6%, which is averaged out in the structure that is given."]}, "run_times": {"this_property": ["The learned potential PET-OMat, first guess at the structure, which DFT may not use (8 atoms): 11 s on 4 vCPUs (AMD EPYC).", "The learned potential PET-OMat, screening and relaxations of candidate slabs (at most 96 atoms, 12 faces): 2.1 min on 16 vCPUs (Intel Xeon).", "r²SCAN+rVV10 relaxation in a fixed cell (24 atoms, 20 k-points, spin-polarised, cell with vacuum, 3 steps): 50 s on 4 vCPUs (Intel Xeon 6975P-C).", "r²SCAN+rVV10 relaxation in a fixed cell (32 atoms, 20 k-points, spin-polarised, cell with vacuum, 2 steps): 24 s on 16 vCPUs (AMD EPYC).", "r²SCAN+rVV10 single point, 3 runs (spin-polarised): from 33 s (24 atoms, 30 k-points, cell with vacuum) to 34 s (8 atoms, 210 k-points) on 4 vCPUs (Intel Xeon), summing to 1.7 min.", "r²SCAN+rVV10 single point (32 atoms, 30 k-points, spin-polarised, cell with vacuum): 41 s on 16 vCPUs (Intel Xeon).", "r²SCAN+rVV10 single point with band energies (32 atoms, 30 k-points, bands at 28 k-points, spin-polarised, cell with vacuum): 78 s on 16 vCPUs (AMD EPYC).", "r²SCAN+rVV10 single point with band energies, 2 runs (8 atoms, bands at 1 k-point, spin-polarised): 9 s (48 k-points) and 17 s (135 k-points) on 4 vCPUs (Intel Xeon).", "HSE06 single point with band energies (8 atoms, 48 k-points, bands at 6 k-points, spin-polarised): 24 s on 16 vCPUs (AMD EPYC).", "HSE06 single point (24 atoms, 9 k-points, spin-polarised, cell with vacuum): 3.6 min on 16 vCPUs (AMD EPYC).", "HSE06 single point with band energies (8 atoms, 48 k-points, spin-polarised, from the usual start, bands at 6 k-points): 71 s on 16 vCPUs (Intel Xeon).", "HSE06 search for a lower state (8 atoms, 48 k-points, spin-polarised, without symmetry, with all 5 starts and their SCFs on moved atoms, bands at 12 k-points): 18 min on 16 vCPUs (Intel Xeon).", "Together these used 7.5 vCPU-hours."]}}